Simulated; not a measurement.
{"material": "amorphous Sn₀.₉Zr₀.₁O₂ on monolayer MoSe₂", "family": "amorphous insulators on monolayer channels", "design": {"channel": "MoSe2", "host": "Sn", "guest": "Zr", "share": 0.1, "nitrogen": 0}, "what": "one periodic stack of amorphous Sn₀.₉Zr₀.₁O₂ and monolayer MoSe₂, with two interfaces", "formula": "Mo12Sn39Zr4H8O90Se24", "method": "A stack is periodic, with one perfect trigonal prismatic sheet of 12 formula units between the two faces of a film of the insulator. The film was melted and quenched alone by the learned potential PET-MAD, with every mass set to 25 u, and four hydrogens on each face, which extra anions balance (two H₂O in an oxide). Restraints kept it within 21 Å, the anions apart, and each hydrogen on an anion near its face. That potential, with D3's dispersion, laid the sheet on the film and set the stack's height. Then r²SCAN+rVV10 relaxed its atoms for up to about eight steps at Γ, and r²SCAN at one other k-point lined up the sheet and the film's middle by the potentials at their atoms. The insulator's edges are medians over 6 cells of the glass alone, which PET-MAD quenched and r²SCAN relaxed. They are from PBE0 with 1/ε∞ of exact exchange, in one snapshot of PET-MAD's zero-point and 300 K vibrations. The sheet is cut from the 2H crystal, as r²SCAN+rVV10 relaxes that. Its edges are the free sheet's in HSE06, each moved as spin–orbit coupling moves r²SCAN's. The code is our DFT code, but for the crystal, the spin–orbit shifts and the glass's ε∞, which are VASP's.", "check_against_measurements": {"summary": "This method failed its check, against 20 barriers for holes by photoemission on MoS₂ and WS₂ of one or more layers. A change of insulator was 1.31 eV off (root mean square), where 0.5 was allowed and predicting no change gives 1.28. The values were 1.0 eV off, and the worst, one each of TiO₂ and ZnO, 2.5 eV. Three changes of channel on silica were 0.95 eV off, against 0.57. Six conduction edges by internal photoemission were from 0.4 eV too low to 1.4 eV too high. These figures are from before hydrogen was tethered to the anions in the melt. The channel's gap, which the barrier for electrons subtracts, is unchecked, as are the density, the permittivity and the bonds.", "properties": {}}, "caveats": ["The barriers rest on the dipoles of the film's faces, which the potential and the assumed amount of hydrogen set, and the standard errors leave that out. The potential feels no long-range field, and nothing keeps a film unpolarised. So a stack's barriers are for the film's middle, between faces whose own can differ by 2 eV. An insulator that is grown on a sheet may meet it quite differently, and its screening of the sheet's gap isn't included.", "A stack has a gap if r²SCAN gives it over 0.3 eV at its one k-point. The others are averaged in, and the mean is unsound if they are the majority.", "By our own rule, a cell is partly crystallised if its cations' strongest Bragg peak is over half a perfect crystal's. Glassy ones have 0.15 to 0.4 of it, and some lie between.", "The hybrid's gaps of these glasses can miss those of real films by about 2 eV either way. Silica's is 9.9 eV against a measured 8.9 (Afanas'ev and Stesmans, 2000).", "The quick quench leaves defects in some films, such as molecules of water, or silicon with under four anions."], "this_stack": {"electron_barrier_ev": -1.83, "hole_barrier_ev": 3.515, "r2scan_gap_at_one_k_point_ev": 0.313}, "mean_of_all_stacks": {"electron_barrier_ev": -1.547, "hole_barrier_ev": 3.233, "percent_with_a_gap": 62.5}, "partly_crystallised": false, "strongest_bragg_peak_of_the_cations": 0.317, "closest_pair_across_without_hydrogen": {"atoms": "Se–O", "angstrom": 2.91}, "hydrogens_on_no_anion": 0, "quench_ps": 14.7, "structure_from_learned_potential": {"lattice_angstrom": [[11.46, 0.0, 0.0], [-5.73, 9.924, 0.0], [0.0, 0.0, 24.821]], "sites_fractional": [["Mo", 0.1805, 0.7071, 0.073], ["Se", 0.8458, 0.3746, 0.0079], ["Se", 0.8462, 0.3737, 0.14], ["Mo", 0.3461, 0.0406, 0.0733], ["Se", 0.0127, 0.7067, 0.0063], ["Se", 0.0141, 0.7096, 0.1388], ["Mo", 0.1797, 0.2074, 0.0723], ["Se", 0.8452, 0.8735, 0.0057], ["Se", 0.8463, 0.8754, 0.1391], ["Mo", 0.3466, 0.54, 0.0734], ["Se", 0.0125, 0.2077, 0.0057], ["Se", 0.0127, 0.2058, 0.1392], ["Mo", 0.5124, 0.8722, 0.0728], ["Se", 0.18, 0.54, 0.0061], ["Se", 0.1795, 0.5404, 0.14], ["Mo", 0.5127, 0.3747, 0.0749], ["Se", 0.181, 0.041, 0.0055], ["Se", 0.1782, 0.0408, 0.1392], ["Mo", 0.679, 0.7074, 0.0733], ["Se", 0.3482, 0.3747, 0.0069], ["Se", 0.3437, 0.3725, 0.1405], ["Mo", 0.8451, 0.0401, 0.0726], ["Se", 0.5124, 0.7056, 0.0062], ["Se", 0.5126, 0.707, 0.1402], ["Mo", 0.6787, 0.2066, 0.0741], ["Se", 0.346, 0.874, 0.0061], ["Se", 0.347, 0.8733, 0.1392], ["Mo", 0.8462, 0.5411, 0.0738], ["Se", 0.5137, 0.2103, 0.0087], ["Se", 0.5115, 0.2056, 0.1413], ["Mo", 0.0127, 0.8752, 0.0725], ["Se", 0.6787, 0.5394, 0.0071], ["Se", 0.6809, 0.5424, 0.1407], ["Mo", 0.0131, 0.3736, 0.0733], ["Se", 0.6777, 0.0403, 0.0067], ["Se", 0.6783, 0.0384, 0.1398], ["Sn", 0.2109, 0.5885, 0.3454], ["O", 0.2879, 0.2075, 0.6878], ["O", 0.2031, 0.0708, 0.5254], ["Sn", 0.0946, 0.9546, 0.7771], ["O", 0.8483, 0.1996, 0.2398], ["Sn", 0.5149, 0.6095, 0.5939], ["Sn", 0.6611, 0.3529, 0.4689], ["O", 0.6872, 0.9846, 0.3808], ["O", 0.7956, 0.5121, 0.6986], ["O", 0.7411, 0.8985, 0.4772], ["O", 0.5889, 0.0853, 0.3051], ["O", 0.2109, 0.8933, 0.7271], ["Sn", 0.345, 0.5031, 0.4778], ["O", 0.7996, 0.8524, 0.6416], ["O", 0.7346, 0.3653, 0.2901], ["Sn", 0.0343, 0.2245, 0.3583], ["O", 0.9854, 0.2355, 0.7116], ["O", 0.9073, 0.5114, 0.4865], ["O", 0.0157, 0.5131, 0.3873], ["O", 0.3574, 0.2954, 0.8782], ["Sn", 0.0785, 0.9848, 0.5912], ["O", 0.9235, 0.0433, 0.3199], ["O", 0.0557, 0.5969, 0.6337], ["O", 0.7858, 0.3183, 0.6283], ["O", 0.6733, 0.8598, 0.2885], ["O", 0.7551, 0.2206, 0.9069], ["O", 0.1094, 0.7358, 0.4368], ["O", 0.4389, 0.8077, 0.4277], ["Sn", 0.0094, 0.1927, 0.79], ["Sn", 0.0991, 0.5613, 0.4673], ["O", 0.3634, 0.9694, 0.4993], ["O", 0.5646, 0.804, 0.6119], ["Sn", 0.1514, 0.7909, 0.6563], ["O", 0.6966, 0.7852, 0.8455], ["O", 0.8155, 0.5787, 0.6005], ["O", 0.7862, 0.0659, 0.6156], ["Zr", 0.2022, 0.5695, 0.5956], ["O", 0.8816, 0.7367, 0.4533], ["O", 0.5721, 0.2893, 0.6921], ["O", 0.5425, 0.9223, 0.8135], ["O", 0.5306, 0.0545, 0.6244], ["O", 0.4106, 0.6624, 0.5329], ["O", 0.7481, 0.5221, 0.8191], ["O", 0.7303, 0.4383, 0.395], ["O", 0.9782, 0.5523, 0.2476], ["Sn", 0.3509, 0.8834, 0.7838], ["Sn", 0.4319, 0.1859, 0.8486], ["O", 0.6064, 0.5491, 0.6465], ["O", 0.667, 0.1948, 0.4313], ["Sn", 0.354, 0.2582, 0.5377], ["O", 0.9837, 0.8568, 0.8415], ["Zr", 0.3955, 0.1253, 0.6705], ["O", 0.4201, 0.7522, 0.7305], ["O", 0.9521, 0.023, 0.5444], ["O", 0.8301, 0.1251, 0.8225], ["O", 0.462, 0.2438, 0.3544], ["O", 0.145, 0.3736, 0.8256], ["Sn", 0.5037, 0.8924, 0.667], ["O", 0.4652, 0.0891, 0.9073], ["O", 0.1827, 0.0176, 0.4128], ["Sn", 0.5472, 0.7831, 0.3702], ["Sn", 0.4174, 0.8352, 0.504], ["Sn", 0.6724, 0.3837, 0.7605], ["Zr", 0.1896, 0.3038, 0.6629], ["Sn", 0.2307, 0.5525, 0.7789], ["O", 0.0485, 0.0925, 0.649], ["Sn", 0.7468, 0.9116, 0.5636], ["O", 0.224, 0.2768, 0.3579], ["O", 0.1934, 0.2602, 0.5764], ["Sn", 0.5616, 0.7587, 0.7831], ["Sn", 0.6989, 0.1604, 0.5774], ["O", 0.1934, 0.737, 0.3182], ["O", 0.2312, 0.5323, 0.4228], ["O", 0.1033, 0.4047, 0.3085], ["Sn", 0.1788, 0.9127, 0.4762], ["O", 0.2438, 0.2956, 0.4705], ["O", 0.2025, 0.8917, 0.2332], ["O", 0.9959, 0.8152, 0.6402], ["Sn", 0.0513, 0.7431, 0.2737], ["O", 0.2892, 0.0087, 0.8157], ["O", 0.1663, 0.1582, 0.7961], ["O", 0.2088, 0.6905, 0.5275], ["O", 0.6838, 0.9738, 0.7181], ["Sn", 0.8075, 0.6926, 0.6746], ["O", 0.6853, 0.5293, 0.4941], ["Sn", 0.8736, 0.6458, 0.5286], ["Sn", 0.8684, 0.0268, 0.6833], ["O", 0.2454, 0.7101, 0.8192], ["Sn", 0.6596, 0.3996, 0.6248], ["Sn", 0.7484, 0.0603, 0.3], ["O", 0.6835, 0.7024, 0.746], ["O", 0.6807, 0.6011, 0.2794], ["O", 0.3116, 0.77, 0.6358], ["O", 0.9253, 0.8096, 0.2465], ["O", 0.7103, 0.7532, 0.377], ["O", 0.6948, 0.7182, 0.5459], ["O", 0.7911, 0.2931, 0.7426], ["O", 0.3304, 0.5142, 0.6289], ["Sn", 0.7548, 0.0773, 0.4517], ["O", 0.9402, 0.7668, 0.7403], ["Sn", 0.9164, 0.6151, 0.402], ["O", 0.2656, 0.4136, 0.7347], ["Sn", 0.9206, 0.3734, 0.2784], ["O", 0.472, 0.3238, 0.7838], ["O", 0.454, 0.2635, 0.4677], ["O", 0.9372, 0.9988, 0.7552], ["Sn", 0.0492, 0.223, 0.5163], ["Sn", 0.8184, 0.7145, 0.8057], ["O", 0.043, 0.822, 0.5384], ["O", 0.4006, 0.6524, 0.3248], ["O", 0.1378, 0.436, 0.5189], ["O", 0.5052, 0.6026, 0.4307], ["Sn", 0.8311, 0.8289, 0.3104], ["O", 0.8521, 0.1978, 0.519], ["O", 0.2448, 0.981, 0.6215], ["Sn", 0.6759, 0.1049, 0.7754], ["O", 0.9676, 0.1755, 0.4364], ["O", 0.476, 0.0204, 0.7267], ["O", 0.6588, 0.2966, 0.5436], ["O", 0.8616, 0.2413, 0.3455], ["O", 0.4454, 0.4618, 0.5366], ["Sn", 0.6281, 0.237, 0.3529], ["Zr", 0.9435, 0.4091, 0.6837], ["O", 0.6139, 0.9889, 0.5251], ["O", 0.4114, 0.5788, 0.8126], ["O", 0.4589, 0.2618, 0.6025], ["Sn", 0.3155, 0.208, 0.4047], ["Sn", 0.3275, 0.364, 0.8071], ["O", 0.6077, 0.2164, 0.8135], ["O", 0.0695, 0.3849, 0.6294], ["Sn", 0.692, 0.7036, 0.459], ["O", 0.0799, 0.5288, 0.7356], ["O", 0.934, 0.7302, 0.3402], ["H", 0.7387, 0.4519, 0.2915], ["H", 0.2823, 0.9041, 0.2515], ["H", 0.584, 0.5667, 0.2825], ["H", 0.7027, 0.6136, 0.2415], ["H", 0.7584, 0.2944, 0.887], ["H", 0.5612, 0.1186, 0.9072], ["H", 0.7925, 0.183, 0.8809], ["H", 0.7532, 0.8797, 0.8547]]}, "structure_after_r2scan": {"lattice_angstrom": [[11.46, 0.0, 0.0], [-5.73, 9.924, 0.0], [0.0, 0.0, 24.821]], "sites_fractional": [["Mo", 0.1945, 0.7408, 0.0772], ["Se", 0.8602, 0.4087, 0.0109], ["Se", 0.8595, 0.4046, 0.1436], ["Mo", 0.3599, 0.0742, 0.077], ["Se", 0.0266, 0.7403, 0.0105], ["Se", 0.0282, 0.7422, 0.1434], ["Mo", 0.1943, 0.2404, 0.076], ["Se", 0.8601, 0.9075, 0.0095], ["Se", 0.8605, 0.91, 0.1436], ["Mo", 0.3603, 0.574, 0.0769], ["Se", 0.0272, 0.2414, 0.0091], ["Se", 0.0279, 0.2398, 0.1428], ["Mo", 0.5255, 0.906, 0.076], ["Se", 0.1939, 0.5743, 0.0099], ["Se", 0.194, 0.5736, 0.144], ["Mo", 0.5264, 0.4079, 0.078], ["Se", 0.1939, 0.0735, 0.0093], ["Se", 0.1933, 0.0747, 0.1438], ["Mo", 0.6942, 0.742, 0.0771], ["Se", 0.3616, 0.408, 0.0099], ["Se", 0.3585, 0.4067, 0.1441], ["Mo", 0.8597, 0.0747, 0.0761], ["Se", 0.5271, 0.7396, 0.0095], ["Se", 0.5266, 0.7411, 0.1437], ["Mo", 0.6927, 0.2397, 0.0771], ["Se", 0.3587, 0.907, 0.0097], ["Se", 0.3616, 0.9079, 0.1435], ["Mo", 0.861, 0.5744, 0.0781], ["Se", 0.5269, 0.2432, 0.0112], ["Se", 0.5262, 0.2399, 0.1446], ["Mo", 0.0266, 0.9082, 0.077], ["Se", 0.6943, 0.574, 0.0109], ["Se", 0.6939, 0.5756, 0.1443], ["Mo", 0.0273, 0.4072, 0.0768], ["Se", 0.6918, 0.0735, 0.0095], ["Se", 0.6916, 0.0713, 0.1429], ["Sn", 0.2068, 0.5826, 0.345], ["O", 0.2817, 0.1923, 0.6876], ["O", 0.1984, 0.0575, 0.5255], ["Sn", 0.0891, 0.9453, 0.7761], ["O", 0.8531, 0.1978, 0.2384], ["Sn", 0.5101, 0.5971, 0.5925], ["Sn", 0.6554, 0.3413, 0.468], ["O", 0.6841, 0.9825, 0.3789], ["O", 0.7907, 0.4994, 0.6977], ["O", 0.7351, 0.8874, 0.4758], ["O", 0.589, 0.0828, 0.3026], ["O", 0.206, 0.8865, 0.7274], ["Sn", 0.3383, 0.4905, 0.4765], ["O", 0.7943, 0.8388, 0.641], ["O", 0.737, 0.3648, 0.2881], ["Sn", 0.0301, 0.2194, 0.3569], ["O", 0.9831, 0.2243, 0.7098], ["O", 0.8988, 0.5002, 0.4867], ["O", 0.0088, 0.5009, 0.3876], ["O", 0.3503, 0.287, 0.8769], ["Sn", 0.0718, 0.9688, 0.5901], ["O", 0.919, 0.0375, 0.3194], ["O", 0.0505, 0.5847, 0.6324], ["O", 0.7808, 0.305, 0.6277], ["O", 0.667, 0.8566, 0.2872], ["O", 0.7708, 0.2499, 0.9045], ["O", 0.1017, 0.7242, 0.4366], ["O", 0.4399, 0.7993, 0.4261], ["Sn", 0.0064, 0.1845, 0.7885], ["Sn", 0.0899, 0.5489, 0.4671], ["O", 0.3567, 0.9556, 0.4968], ["O", 0.5601, 0.7918, 0.61], ["Sn", 0.1448, 0.7772, 0.6574], ["O", 0.6916, 0.7645, 0.8445], ["O", 0.8093, 0.5631, 0.599], ["O", 0.7821, 0.053, 0.6144], ["Zr", 0.1969, 0.5576, 0.5943], ["O", 0.8711, 0.7232, 0.451], ["O", 0.5663, 0.2755, 0.6905], ["O", 0.5399, 0.9087, 0.8118], ["O", 0.5267, 0.0409, 0.6237], ["O", 0.4067, 0.6512, 0.5311], ["O", 0.7486, 0.5081, 0.8173], ["O", 0.7257, 0.4283, 0.394], ["O", 0.9879, 0.5566, 0.2488], ["Sn", 0.3492, 0.8793, 0.7853], ["Sn", 0.4312, 0.1811, 0.85], ["O", 0.6013, 0.5364, 0.645], ["O", 0.6642, 0.1859, 0.4307], ["Sn", 0.348, 0.2459, 0.5364], ["O", 0.9811, 0.8437, 0.84], ["Zr", 0.3887, 0.1103, 0.6696], ["O", 0.4217, 0.7317, 0.7276], ["O", 0.9472, 0.0109, 0.5434], ["O", 0.83, 0.122, 0.8224], ["O", 0.4609, 0.2311, 0.3543], ["O", 0.1435, 0.3671, 0.8211], ["Sn", 0.4989, 0.878, 0.6663], ["O", 0.4794, 0.0985, 0.9087], ["O", 0.1769, 0.0077, 0.4121], ["Sn", 0.5456, 0.7849, 0.3651], ["Sn", 0.4124, 0.823, 0.5021], ["Sn", 0.6671, 0.369, 0.7589], ["Zr", 0.1853, 0.2908, 0.6609], ["Sn", 0.2367, 0.5475, 0.7733], ["O", 0.0444, 0.0777, 0.648], ["Sn", 0.7423, 0.8994, 0.562], ["O", 0.2185, 0.2659, 0.3575], ["O", 0.1874, 0.2484, 0.5756], ["Sn", 0.561, 0.7465, 0.7822], ["Sn", 0.6941, 0.1477, 0.5767], ["O", 0.189, 0.734, 0.3224], ["O", 0.2266, 0.5259, 0.4227], ["O", 0.102, 0.3996, 0.308], ["Sn", 0.172, 0.9016, 0.475], ["O", 0.236, 0.2824, 0.4699], ["O", 0.2085, 0.9136, 0.244], ["O", 0.9889, 0.7985, 0.6386], ["Sn", 0.0554, 0.7474, 0.2735], ["O", 0.2885, 0.002, 0.8174], ["O", 0.1616, 0.1476, 0.7946], ["O", 0.2035, 0.6781, 0.5265], ["O", 0.6809, 0.963, 0.7171], ["Sn", 0.8013, 0.6785, 0.6737], ["O", 0.6748, 0.5155, 0.4925], ["Sn", 0.8611, 0.6345, 0.5271], ["Sn", 0.8645, 0.0142, 0.682], ["O", 0.2434, 0.7006, 0.8144], ["Sn", 0.6534, 0.385, 0.6228], ["Sn", 0.7492, 0.0589, 0.2972], ["O", 0.6803, 0.6872, 0.7451], ["O", 0.6635, 0.6021, 0.2784], ["O", 0.3053, 0.7563, 0.6371], ["O", 0.9254, 0.8101, 0.2463], ["O", 0.7021, 0.7469, 0.375], ["O", 0.6926, 0.7065, 0.5442], ["O", 0.7888, 0.2818, 0.7414], ["O", 0.3256, 0.503, 0.6274], ["Sn", 0.7497, 0.0675, 0.4508], ["O", 0.937, 0.7557, 0.7387], ["Sn", 0.9115, 0.6055, 0.3998], ["O", 0.2678, 0.404, 0.7315], ["Sn", 0.9223, 0.3729, 0.2748], ["O", 0.4712, 0.3176, 0.7838], ["O", 0.4479, 0.2516, 0.4666], ["O", 0.9312, 0.988, 0.7547], ["Sn", 0.0439, 0.2112, 0.5147], ["Sn", 0.8165, 0.6997, 0.8046], ["O", 0.0329, 0.8093, 0.5363], ["O", 0.396, 0.6459, 0.3236], ["O", 0.1296, 0.4231, 0.518], ["O", 0.4969, 0.5827, 0.4292], ["Sn", 0.8232, 0.8202, 0.308], ["O", 0.8471, 0.1856, 0.5188], ["O", 0.2382, 0.965, 0.6208], ["Sn", 0.6751, 0.0933, 0.7751], ["O", 0.9617, 0.1674, 0.435], ["O", 0.4676, 0.002, 0.7246], ["O", 0.652, 0.2835, 0.5432], ["O", 0.8575, 0.2396, 0.3434], ["O", 0.4379, 0.4488, 0.5361], ["Sn", 0.6331, 0.2345, 0.3512], ["Zr", 0.9401, 0.3973, 0.6824], ["O", 0.6076, 0.9772, 0.5241], ["O", 0.4094, 0.5682, 0.8115], ["O", 0.451, 0.2482, 0.6017], ["Sn", 0.3123, 0.197, 0.4023], ["Sn", 0.3235, 0.3547, 0.8057], ["O", 0.5963, 0.1978, 0.8088], ["O", 0.0646, 0.3726, 0.6278], ["Sn", 0.6825, 0.6917, 0.4559], ["O", 0.0819, 0.5213, 0.7321], ["O", 0.9244, 0.7179, 0.3382], ["H", 0.7394, 0.4507, 0.2879], ["H", 0.2895, 0.9254, 0.2614], ["H", 0.5704, 0.5747, 0.2867], ["H", 0.6696, 0.6005, 0.2391], ["H", 0.8003, 0.3386, 0.8901], ["H", 0.5778, 0.1406, 0.9085], ["H", 0.8038, 0.2084, 0.8787], ["H", 0.74, 0.8498, 0.8633]]}, "definitions": "The barrier for holes is the channel's valence edge less the insulator's, and that for electrons is the insulator's conduction edge less the channel's. By our own rule, the glass's valence edge passes over one filled level for every 20 anions, which in oxides usually puts it 0.2 to 0.7 eV under the highest, and with nitrogen can put it further. Its conduction edge passes over up to as many empty levels that are spread over fewer than ten atoms.", "run_times": ["r²SCAN and HSE06 on the channel in our DFT code, 2 runs (3 to 12 atoms): 10 to 58 s each on 16 vCPUs (AMD EPYC).", "melt, quench and vibrations of the glass with PET-MAD, 6 runs (111 atoms): 1,731 to 2,697 s each on 4 vCPUs (AMD EPYC).", "r²SCAN relaxation of the glass in our DFT code, 6 runs (111 atoms): 116 to 517 s each on 16 vCPUs (AMD EPYC, Intel Xeon).", "levels of the glass in our DFT code, once with HSE06 and twice with dielectric-dependent PBE0, 6 runs (111 atoms): 345 to 764 s each on 16 vCPUs (AMD EPYC, Intel Xeon).", "melt and quench of the film with PET-MAD, 16 runs (141 atoms): 1,997 to 3,163 s each on 4 vCPUs (AMD EPYC).", "relaxation of the sheet on the film with PET-MAD and D3, 16 runs (177 atoms): 268 to 805 s each on 4 vCPUs (AMD EPYC, Intel Xeon).", "r²SCAN+rVV10 relaxation of the stack in our DFT code, 16 runs (177 atoms): 80 to 367 s each on 16 vCPUs (AMD EPYC, Intel Xeon)."]}